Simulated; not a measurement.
{"formula": "NiSiF6", "space_group": "R-3", "property": "phonon spectrum", "method": {"name": "harmonic phonons by finite displacements in r²SCAN+U", "program": "The DFT code for the forces and phonopy 4.13 for the interpolation, with our own scripts for the force constants and sums", "known_error": "In our tests of r²SCAN on magnetic insulators, mostly with a U, the highest optical frequency at Γ, without any longitudinal shift, was typically 1% from the measured one and at worst 35% (17 crystals), and the entropy, which lacks the spins' part, up to 22% too low (4)."}, "notes": ["The force constants are from frozen waves at 8 distinct wavevectors, on a superlattice that is at least 14 Å across.", "The LO–TO splitting is from Born charges and ε∞ found by perturbation theory with PBEsol+U, on the crystal as relaxed in PBEsol+U, with a U of 6.2 eV on Ni, so the longitudinal modes and the highest frequency are less sure than the rest.", "The optical frequencies at Γ are without the shift of the longitudinal modes.", "The sums over the modes are given whether or not the crystal survives to each temperature, and leave out anharmonicity, thermal expansion and the spins' part.", "An instability between the calculated wavevectors could be missed, as could a weak one to a uniform strain.", "The Debye temperature is that of a Debye spectrum with the same mean frequency, and can lie far from the usual one, which rests on the sound waves.", "The dispersion's lines are in the reciprocal axes of the conventional cell, and run from Γ up to the wave that doubles the primitive cell. A point with * is interpolated, which is least sure for the lowest branches, and can make a real mode imaginary. At ζ = 0 the longitudinal modes have their shift for that direction.", "Wavevectors q are in the reciprocal axes of the conventional cell.", "The remaining notes are on the crystal's structure and ground state.", "In our tests on five chlorides and bromides, the gap in r²SCAN with a U was up to 1.5 eV too narrow. We have tested no fluoride, whose gap may be several eV too narrow.", "r²SCAN+U can choose the wrong magnetic order, or give one to a crystal that really has none."], "caution": "The crystal's structure or ground state is in some doubt; see the notes after the results.", "values": {"has_imaginary_modes": false, "highest_frequency_cm-1": 854, "optical_frequencies_at_gamma_cm-1": [145, 145, 216, 227, 233, 233, 287, 287, 335, 397, 414, 414, 484, 495, 495, 505, 505, 701, 701, 707, 711], "highest_longitudinal_frequency_at_gamma_cm-1": 851, "frequencies_at_zone_boundary_cm-1": {"q = (0, 1/2, 1)": [100, 101, 142, 150, 152, 192, 213, 229, 232, 294, 300, 341, 369, 389, 416, 492, 495, 515, 531, 597, 695, 714, 715, 745], "q = (1/2, 0, 1/2)": [109, 127, 141, 142, 151, 195, 230, 242, 266, 286, 298, 316, 383, 411, 427, 467, 495, 514, 514, 518, 697, 703, 706, 832], "q = (0, 0, 3/2)": [125, 125, 140, 140, 155, 197, 236, 236, 281, 281, 287, 326, 402, 410, 410, 489, 490, 490, 517, 517, 696, 696, 706, 854]}, "dispersion_cm-1": {"(ζ, 0, 0)": {"ζ = 0": [0, 0, 0, 145, 145, 216, 227, 233, 249, 287, 314, 335, 397, 414, 414, 484, 495, 495, 505, 520, 701, 707, 711, 837], "ζ = 3/8*": [83, 112, 126, 145, 149, 197, 230, 239, 270, 276, 292, 331, 386, 408, 420, 471, 500, 505, 521, 526, 698, 702, 712, 820], "ζ = 3/4": [87, 117, 140, 147, 166, 189, 220, 238, 273, 282, 290, 328, 387, 406, 415, 485, 494, 514, 519, 522, 698, 703, 719, 815], "ζ = 9/8*": [86, 106, 135, 150, 153, 196, 230, 235, 273, 284, 288, 335, 394, 410, 411, 488, 494, 500, 510, 526, 698, 702, 709, 837], "ζ = 3/2": [100, 101, 142, 150, 152, 192, 213, 229, 232, 294, 300, 341, 369, 389, 416, 492, 495, 515, 531, 597, 695, 714, 715, 745]}, "(ζ, ζ, 0)": {"ζ = 0": [0, 0, 0, 145, 145, 216, 227, 233, 249, 287, 314, 335, 397, 414, 414, 484, 495, 495, 505, 520, 701, 707, 711, 837], "ζ = 1/6*": [64, 93, 108, 141, 149, 203, 226, 241, 264, 281, 301, 328, 389, 414, 416, 473, 491, 511, 516, 523, 697, 703, 714, 824], "ζ = 1/4": [91, 118, 133, 148, 156, 193, 220, 235, 275, 279, 290, 327, 383, 410, 415, 471, 498, 515, 519, 533, 699, 701, 720, 808], "ζ = 1/3*": [112, 120, 131, 160, 162, 182, 217, 225, 263, 287, 292, 330, 378, 401, 414, 478, 505, 513, 522, 554, 698, 705, 730, 778], "ζ = 1/2": [100, 101, 142, 150, 152, 192, 213, 229, 232, 294, 300, 341, 369, 389, 416, 492, 495, 515, 531, 597, 695, 714, 715, 745]}, "(0, 0, ζ)": {"ζ = 0": [0, 0, 0, 145, 145, 216, 233, 233, 259, 287, 287, 365, 397, 414, 414, 487, 495, 495, 505, 505, 701, 701, 711, 851], "ζ = 3/8*": [38, 38, 58, 146, 146, 211, 234, 234, 264, 287, 287, 360, 399, 414, 414, 488, 494, 494, 507, 507, 700, 700, 710, 851], "ζ = 3/4*": [75, 75, 108, 148, 148, 203, 235, 235, 274, 285, 285, 347, 401, 412, 412, 489, 492, 492, 511, 511, 698, 698, 708, 851], "ζ = 9/8*": [107, 107, 142, 146, 146, 198, 236, 236, 282, 283, 283, 333, 402, 411, 411, 489, 490, 490, 515, 515, 696, 696, 707, 853], "ζ = 3/2": [125, 125, 140, 140, 155, 197, 236, 236, 281, 281, 287, 326, 402, 410, 410, 489, 490, 490, 517, 517, 696, 696, 706, 854]}}, "density_of_states": {"bin_width_cm-1": 50, "percent_of_modes": [0, 3, 12, 9, 10, 12, 4, 5, 7, 7, 12, 1, 0, 4, 9, 2, 2, 0]}, "mean_frequency_cm-1": 380, "mean_frequency_by_element_cm-1": {"Ni": 230, "Si": 566, "F": 375}, "debye_temperature_of_the_mean_frequency_K": 730, "widest_gap_cm-1": 97, "branch_groups": [{"branches": 15, "range_cm-1": [0, 427], "kinetic_energy_percent": {"F": 77, "Ni": 19}}, {"branches": 5, "range_cm-1": [467, 597], "kinetic_energy_percent": {"F": 82, "Si": 15}}, {"branches": 4, "range_cm-1": [694, 854], "kinetic_energy_percent": {"F": 58, "Si": 41}}], "zero_point_energy_meV_per_atom": 70.7, "vibrational_free_energy_meV_per_atom": {"50 K": 71, "100 K": 69, "200 K": 61, "298 K": 46, "600 K": -35, "1000 K": -197}, "vibrational_entropy_J_per_K_mol_atoms": {"50 K": 0.9, "100 K": 4.0, "200 K": 11.4, "298 K": 18.0, "600 K": 32.7, "1000 K": 44.8}, "isochoric_heat_capacity_J_per_K_mol_atoms": {"50 K": 2.3, "100 K": 7.1, "200 K": 14.4, "298 K": 18.5, "600 K": 22.9, "1000 K": 24.2}, "isochoric_specific_heat_at_298_K_J_per_g_K": 0.739, "mean_on_site_force_constant_N_per_m": {"Ni": 222, "Si": 617, "F": 198}, "rms_displacement_along_one_axis_at_298_K_Å": {"Ni": 0.076, "Si": 0.07, "F": 0.096}, "rms_displacement_along_one_axis_at_0_K_Å": {"Ni": 0.04, "Si": 0.041, "F": 0.058}, "rms_displacement_by_axis_at_298_K_Å": {"Ni": {"c": 0.074, "perpendicular to c": 0.076}, "Si": {"c": 0.068, "perpendicular to c": 0.072}, "F": {"c": 0.097, "perpendicular to c": 0.096}}}, "structure": {"cell": {"a": 4.828, "c": 12.817}, "sites": [["Ni", "3a", 0, 0, 0], ["Si", "3b", 0, 0, 0.5], ["F", "18f", 0.0329, 0.397, 0.2428]], "relaxed_in": "r²SCAN+U (U = 2.4 eV on Ni)", "starting_structure": "a calculated one from the Alexandria database"}, "ground_state": {"method": "r²SCAN+U", "program": "dft", "energy_above_hull_meV_per_atom": 0, "magnetic_order": "ferromagnetic", "kind_of_order_is_decided_in_this_method": false}, "notes_on_the_results": {"notes": ["The zone's boundary is listed only where a wave doubles the cell. The softest mode there has 52% of its kinetic energy on F, 33% on Ni and 15% on Si, and moves the atoms mostly perpendicular to c.", "The forces are those of its calculated ferromagnetic order at 0 K.", "The remaining notes are on the crystal's structure and ground state.", "The magnetic order is undecided, since the lowest states are too close to rank with confidence.", "The gap depends on the order: in r²SCAN+U and on the same k-points, another state, with opposed spins and no net moment, has a gap that is 0.18 eV wider."]}, "run_times": {"this_property": ["r²SCAN+U single point, 11 runs (8 atoms, 128 k-points, spin-polarised): 13 to 28 s each on 4 vCPUs (AMD EPYC), summing to 4.4 min.", "r²SCAN+U single point, 80 runs (spin-polarised): from 10 s (16 atoms, 64 k-points) to 33 s (32 atoms, 32 k-points) on 16 vCPUs (AMD EPYC), summing to 27 min.", "PBEsol+U single point, 2 runs (8 atoms, spin-polarised): 6 s (100 k-points) and 8 s (432 k-points) on 4 vCPUs (AMD EPYC).", "PBEsol+U relaxation (8 atoms, 100 k-points, spin-polarised, 7 steps): 11 s on 4 vCPUs (AMD EPYC).", "PBEsol+U single point with band energies, 3 runs (8 atoms, 432 k-points, spin-polarised): from 16 s (bands at 24 k-points) to 20 s (bands at 145 k-points) on 4 vCPUs (AMD EPYC), summing to 52 s.", "PBEsol+U DFPT permittivity and Born charges with their ground state (8 atoms, 100 k-points, further k-points of its own for the field's response, spin-polarised): 18 s on 16 vCPUs (AMD EPYC).", "phonopy, phonon spectrum and thermal properties from given force constants (8 atoms): 5 s on 4 vCPUs (AMD EPYC).", "phonopy, phonon density of states from given force constants (8 atoms): 3 s on 4 vCPUs (AMD EPYC).", "phonopy, phonon dispersion from given force constants (8 atoms): 1 s on 4 vCPUs (AMD EPYC).", "Together these used 7.7 vCPU-hours."]}}